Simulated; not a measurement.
{"property": "core-level binding energies and their shifts (XPS)", "surface": "aminated monoclinic HfO₂(001), with 3.8 bridging NH₂ and 3.8 bridging OH per nm²", "species": "W(CO)6 (hexacarbonyltungsten), after a reaction on the surface. It has become C6H2NO6W (with NH2 from the slab, bonded to the surface's Hf). Within the slab 2 Hf–N bonds opened.", "structure_from": "r²SCAN+rVV10 in our DFT code relaxed it, after a search with a learned potential. That search was for the whole adsorbate and met this product on the way, so other products may lie lower, and the barrier to it wasn't calculated. In that functional it lies at -1.03 eV from the clean slab and the free adsorbate.", "series": ["Core levels of the products of the adsorption of compounds of W on aminated monoclinic HfO₂(001), with 3.8 bridging NH₂ and 3.8 bridging OH per nm², changing the ligands", "Core levels of the products of the adsorption of W(CO)6 on monoclinic HfO₂(001), changing how the surface is ended"], "slab": "The slab was cut from the bulk crystal, with 4 trilayers, of which the lowest is held. NH₃ was split on it, at places that were sought with the learned potential PET-MAD and ranked in r²SCAN+rVV10. Its back has the same ending, which is held too. Here its cell has 24 H, 8 N, 70 O, 32 Hf, W and 6 C in all, on 1.06 nm², which makes 0.95 of the added species per nm². The clean face is metastable, as a rearranged form of a slab of 128 atoms lies about 0.5 eV lower in r²SCAN+rVV10.", "definition": "A binding energy is the energy that takes one electron out of that atom's core shell, with the other electrons relaxed and the nuclei held, as in the main line of an X-ray photoelectron spectrum (XPS). It counts from the clean face's vacuum level, with the substrate's own lines held where they are on the clean face, as spectra are aligned in practice. A measured spectrum counts from the sample's Fermi level, and so lies several eV lower, so it's the distances between the lines here, the substrate's included, that compare with one. A shift is this line less the other, so that a positive one is a higher binding energy. Its initial-state part is the change in the depth of the shell's Kohn–Sham level without a hole, and its final-state part is the rest, which is negative where the hole is better screened. Satellites, multiplets and vibrations are left out.", "method": "Plane-wave PAW DFT in VASP 6.6.1, in r²SCAN, HSE06 and PBEsol, all on that one structure, with a cutoff of 450 eV, real-space projectors, Gaussian smearing of 0.05 eV, the Γ point, and the Coulomb kernel cut off across the vacuum. The PAW files are H, N_GW, O, Hf_sv_GW, W_sv_GW and C. Each energy is the difference of two self-consistent total energies, with and without the hole (ΔSCF). The hole is spherical and has no spin, and the rest of the core is frozen. The runs have no spin. The electron leaves the slab. Our own classical correction turns the thin slab, with a hole in every cell, into a thick solid with one hole. It treats the hole as a charge in a layered dielectric (after Komsa and Pasquarello, Phys. Rev. Lett. 110, 095505, 2013), whose permittivity is the slab's own answer to a field in r²SCAN. With a hole the bands' fillings are held, with few or no empty bands, so VASP's warnings of too few bands and of their order are expected. The energy is minimised until a step gains under 3 meV, or for at most 16 steps (twice, if those still gain over 30), in PBEsol from the ground state's orbitals, and then in each other functional from the last one's. That aims at the state which grows out of the ground state, though where the hole pulls an empty level down, electrons can drift into it. Charges are Bader's, from critic2, and count the hole's own. They're only a rough guide to a shift, since a hole makes its atom's basin swell, and the border between two atoms of one element moves easily. So a species' gain of Bader electrons overstates what the hole draws from the slab, most of all where its atom is bonded to the surface. A bond here is a distance within about 0.4 Å of the sum of two covalent radii.", "scale": "The calculation gives only differences, so each functional is made to match one measured line of each element, which no shift depends on: W 4f7/2 at 31.4 eV from the Fermi level in tungsten (as given by the X-Ray Data Booklet), with HSE06 made to match r²SCAN on a smaller cell of it; O 1s at 539.9 eV in H2O gas (as given by Ozaki et al., 2016); C 1s at 290.84 eV in CH4 gas (as given by Wang and Chong, 2025); Hf 4f7/2 at 14.2 eV from the Fermi level in hafnium (as given by the X-Ray Data Booklet), with HSE06 made to match r²SCAN on HfCl4 gas instead; N 1s at 405.52 eV in NH3 gas (as given by Jana and Herbert, 2023). ", "known_errors": "Our lab check was on OH, water and small molecules on oxides, half of them on TiO₂. r²SCAN missed 14 measured shifts between two lines of one element in one sample by 0.30 eV on average, or 11% of their mean size (HSE06 by 0.31 eV and PBEsol by 0.29 eV), and by 1.1 at most, and had the right sign in 14 of the 14 of 0.2 eV or more. It missed 4 distances between lines of unlike elements by 0.34 eV on average, or 0.16% (HSE06 by 0.26 eV and PBEsol by 0.53 eV), and by 0.5 at most. That met our own marks. It had no case like this one, with such a species on this sort of substrate, so these values' errors may be larger. A transition metal's own line in a compound is less sure: r²SCAN missed 6 measured shifts of Ti, Cr, Fe and Co between gases by 0.45 eV on average, or 18% (HSE06 by 0.30 eV). The scale of W and Hf is set in a metallic crystal, and carries over to other materials less well. On such scales r²SCAN's binding energies of gases were off from measurements by -0.1 to +0.1 eV for Sn, -1.2 to -0.3 eV for Ti, -1.1 to -0.3 eV for Cr, +0.3 to +0.4 eV for Fe and +0.2 to +0.9 eV for Co (at most 0.3%), and no other element was tested. A distance between such a line and another element's has that error too, and shifts between like compounds should be surer. On the molecules by which we chose the PAW files, r²SCAN's shifts differed on average from those of all-electron PySCF, whose whole core relaxes, by 0.07 eV for W (1%; 4 molecules; 0.03 eV in the final-state part alone), 0.03 eV for O (2%; 8 molecules; 0.05 eV in the final-state part alone), 0.05 eV for C (1%; 10 molecules; 0.03 eV in the final-state part alone), 0.04 eV for Hf (2%; 3 molecules; 0.25 eV in the final-state part alone) and 0.04 eV for N (1%; 8 molecules; 0.02 eV in the final-state part alone). In tests on a few insulators and semiconductors, a line moved by 0.03 eV on average and 0.16 at most with the holes twice as far apart, at the same coverage (21 holes, in PBEsol); by 0.03 eV on average and 0.10 at most with a thicker slab (9 holes, in PBEsol); by 0.01 eV on average and 0.08 at most with a finer k-mesh (15 holes, in PBEsol); by 0.03 eV on average and 0.13 at most with a cutoff of 600 eV and exact projectors (9 holes, in r²SCAN). Between our thin slabs of one compound, the distance of the substrate's own lines from each other varies by up to about 0.4 eV (0.7 in SrTiO₃). No shift of a surface species from a free molecule was checked against measurements, and such a one also has the error of the face's vacuum level. The lines are for this coverage, and include the field of the species in the other cells. In three PBEsol tests outside metals, a quarter of the coverage moved a line by 0.14 to 0.37 eV, or 14 to 27% of the species' change to the vacuum level. A line also depends on its structure: bonds 0.02 Å shorter moved one molecule's Hf 4f by 0.22 eV.", "substrate": {"about": "Its own lines are of a hole on one atom near the clean slab's middle, which is only 5 Å under its outermost atoms, moved by their initial-state shifts to the mean of that element's atoms there.", "binding_energy_eV": {"Hf 4f7/2": {"r²SCAN": 20.8, "HSE06": 20.77, "PBEsol": 20.41}, "O 1s": {"r²SCAN": 534.71, "HSE06": 534.7, "PBEsol": 534.81}}, "standard_deviation_of_those_atoms'_levels_in_r²SCAN_eV": {"Hf": 0.02, "O": 0.16}, "electronic_permittivity_in_the_slab's_middle_in_r²SCAN": 4.3, "change_of_the_vacuum_level_from_the_clean_face's_in_r²SCAN_eV": 0.82}, "lines": [{"line": "W 4f7/2", "atom": "W1", "which_is": "W in C6O6W, bonded to 6 C", "atoms_like_it_with_itself": 1, "bond_lengths_ang": {"C": [2.0, 2.02, 2.03, 2.04, 2.05, 2.25]}, "height_over_the_clean_face's_outermost_heavy_atom_ang": 2.6, "binding_energy_eV": {"r²SCAN": 35.87, "HSE06": 35.64, "PBEsol": 35.77}, "in_r²SCAN": {"bader_charge_without_and_with_the_hole_e": [1.57, 1.29], "species'_gain_of_bader_electrons_with_the_hole": 0.16, "correction_for_the_hole's_images_already_included_eV": 3.7}}, {"line": "O 1s", "atom": "O2", "which_is": "O in C6O6W, bonded to C, and to 2 Hf of the surface", "atoms_like_it_with_itself": 1, "bond_lengths_ang": {"C": [1.31], "surface Hf": [2.24, 2.27]}, "height_over_the_clean_face's_outermost_heavy_atom_ang": -0.1, "binding_energy_eV": {"r²SCAN": 536.34, "HSE06": 536.32, "PBEsol": 536.39}, "shifts": [{"from": "the substrate's own line", "eV": {"r²SCAN": 1.63, "HSE06": 1.63, "PBEsol": 1.58}, "initial-state_part_in_r²SCAN_eV": 1.09, "final-state_part_in_r²SCAN_eV": 0.54}], "in_r²SCAN": {"bader_charge_without_and_with_the_hole_e": [-1.28, -0.77], "species'_gain_of_bader_electrons_with_the_hole": 0.3, "correction_for_the_hole's_images_already_included_eV": 3.46}}, {"line": "C 1s", "atom": "C3", "which_is": "C in C6O6W, bonded to O and W, and to N of the surface", "atoms_like_it_with_itself": 1, "bond_lengths_ang": {"O": [1.31], "W": [2.25], "surface N": [1.33]}, "height_over_the_clean_face's_outermost_heavy_atom_ang": 1.2, "doubt": "Its energy was slow to settle, probably as electrons drifted into a level that the hole pulls down. So every functional's value may include some or all of that transfer, and a measured line may be split, or lie higher. ", "binding_energy_eV": {"r²SCAN": 291.4, "HSE06": 291.7, "PBEsol": 291.35}, "in_r²SCAN": {"bader_charge_without_and_with_the_hole_e": [1.07, 0.16], "species'_gain_of_bader_electrons_with_the_hole": 0.86, "correction_for_the_hole's_images_already_included_eV": 3.61}}, {"line": "O 1s", "atom": "O4", "which_is": "O in C6O6W, bonded to C, and to Hf of the surface", "atoms_like_it_with_itself": 1, "bond_lengths_ang": {"C": [1.17], "surface Hf": [2.57]}, "height_over_the_clean_face's_outermost_heavy_atom_ang": 1.0, "binding_energy_eV": {"r²SCAN": 537.57, "HSE06": 537.54, "PBEsol": 537.54}, "shifts": [{"from": "the substrate's own line", "eV": {"r²SCAN": 2.86, "HSE06": 2.84, "PBEsol": 2.72}, "initial-state_part_in_r²SCAN_eV": 2.54, "final-state_part_in_r²SCAN_eV": 0.32}], "in_r²SCAN": {"bader_charge_without_and_with_the_hole_e": [-1.22, -0.76], "species'_gain_of_bader_electrons_with_the_hole": 0.14, "correction_for_the_hole's_images_already_included_eV": 3.63}}, {"line": "O 1s", "atom": "O5", "which_is": "O in C6O6W, bonded to C", "atoms_like_it_with_itself": 1, "bond_lengths_ang": {"C": [1.15]}, "height_over_the_clean_face's_outermost_heavy_atom_ang": 4.7, "binding_energy_eV": {"r²SCAN": 537.21, "HSE06": 537.2, "PBEsol": 537.19}, "shifts": [{"from": "the substrate's own line", "eV": {"r²SCAN": 2.5, "HSE06": 2.51, "PBEsol": 2.38}, "initial-state_part_in_r²SCAN_eV": 1.94, "final-state_part_in_r²SCAN_eV": 0.56}], "in_r²SCAN": {"bader_charge_without_and_with_the_hole_e": [-1.16, -0.69], "species'_gain_of_bader_electrons_with_the_hole": 0.15, "correction_for_the_hole's_images_already_included_eV": 3.8}}, {"line": "O 1s", "atom": "O6", "which_is": "O in C6O6W, bonded to C", "atoms_like_it_with_itself": 3, "bond_lengths_ang": {"C": [1.15]}, "height_over_the_clean_face's_outermost_heavy_atom_ang": 3.3, "binding_energy_eV": {"r²SCAN": 537.79, "HSE06": 537.82, "PBEsol": 537.73}, "shifts": [{"from": "the substrate's own line", "eV": {"r²SCAN": 3.08, "HSE06": 3.13, "PBEsol": 2.91}, "initial-state_part_in_r²SCAN_eV": 2.5, "final-state_part_in_r²SCAN_eV": 0.58}], "in_r²SCAN": {"bader_charge_without_and_with_the_hole_e": [-1.15, -0.69], "species'_gain_of_bader_electrons_with_the_hole": 0.13, "range_of_the_like_atoms'_initial-state_shifts_from_this_one_eV": [-0.02, 0.04], "correction_for_the_hole's_images_already_included_eV": 3.73}}, {"line": "C 1s", "atom": "C7", "which_is": "C in C6O6W, bonded to O and W", "atoms_like_it_with_itself": 1, "bond_lengths_ang": {"O": [1.15], "W": [2.02]}, "height_over_the_clean_face's_outermost_heavy_atom_ang": 4.0, "binding_energy_eV": {"r²SCAN": 290.9, "HSE06": 291.26, "PBEsol": 290.86}, "in_r²SCAN": {"bader_charge_without_and_with_the_hole_e": [0.82, 0.26], "species'_gain_of_bader_electrons_with_the_hole": 0.16, "correction_for_the_hole's_images_already_included_eV": 3.74}}, {"line": "C 1s", "atom": "C8", "which_is": "C in C6O6W, bonded to O and W", "atoms_like_it_with_itself": 4, "bond_lengths_ang": {"O": [1.15], "W": [2.05]}, "height_over_the_clean_face's_outermost_heavy_atom_ang": 4.1, "binding_energy_eV": {"r²SCAN": 291.27, "HSE06": 291.68, "PBEsol": 291.21}, "in_r²SCAN": {"bader_charge_without_and_with_the_hole_e": [0.85, 0.3], "species'_gain_of_bader_electrons_with_the_hole": 0.16, "range_of_the_like_atoms'_initial-state_shifts_from_this_one_eV": [0.0, 0.11], "correction_for_the_hole's_images_already_included_eV": 3.73}}, {"line": "Hf 4f7/2", "atom": "Hf9", "which_is": "surface Hf bonded to 6 O, and to O of the species", "atoms_like_it_with_itself": 1, "bond_lengths_ang": {"O": [2.01, 2.02, 2.14, 2.19, 2.21, 2.23], "species O": [2.27]}, "height_over_the_clean_face's_outermost_heavy_atom_ang": -1.6, "binding_energy_eV": {"r²SCAN": 20.83, "HSE06": 20.81, "PBEsol": 20.43}, "shifts": [{"from": "the substrate's own line", "eV": {"r²SCAN": 0.03, "HSE06": 0.04, "PBEsol": 0.02}, "initial-state_part_in_r²SCAN_eV": -0.03, "final-state_part_in_r²SCAN_eV": 0.06}], "in_r²SCAN": {"bader_charge_without_and_with_the_hole_e": [2.65, 2.79], "correction_for_the_hole's_images_already_included_eV": 3.27}}, {"line": "N 1s", "atom": "N10", "which_is": "surface N bonded to 2 H, and to C of the species", "atoms_like_it_with_itself": 1, "bond_lengths_ang": {"H": [1.0, 1.02], "species C": [1.33]}, "hydrogen_bonds": ["donated to O, 1.99 Å from the H"], "height_over_the_clean_face's_outermost_heavy_atom_ang": 1.7, "binding_energy_eV": {"r²SCAN": 404.3, "HSE06": 404.33, "PBEsol": 404.21}, "in_r²SCAN": {"bader_charge_without_and_with_the_hole_e": [-1.42, -1.34], "correction_for_the_hole's_images_already_included_eV": 3.58}}, {"line": "Hf 4f7/2", "atom": "Hf11", "which_is": "surface Hf bonded to 5 O and N, and to O of the species", "atoms_like_it_with_itself": 1, "bond_lengths_ang": {"O": [1.99, 2.07, 2.08, 2.15, 2.24], "N": [2.2], "species O": [2.57]}, "height_over_the_clean_face's_outermost_heavy_atom_ang": -1.3, "binding_energy_eV": {"r²SCAN": 20.64, "HSE06": 20.62, "PBEsol": 20.27}, "shifts": [{"from": "the substrate's own line", "eV": {"r²SCAN": -0.16, "HSE06": -0.15, "PBEsol": -0.14}, "initial-state_part_in_r²SCAN_eV": -0.28, "final-state_part_in_r²SCAN_eV": 0.12}], "in_r²SCAN": {"bader_charge_without_and_with_the_hole_e": [2.61, 2.74], "correction_for_the_hole's_images_already_included_eV": 3.27}}, {"line": "Hf 4f7/2", "atom": "Hf12", "which_is": "surface Hf bonded to 5 O, and to O of the species", "atoms_like_it_with_itself": 1, "bond_lengths_ang": {"O": [1.95, 2.03, 2.05, 2.14, 2.16], "species O": [2.24]}, "height_over_the_clean_face's_outermost_heavy_atom_ang": -1.4, "binding_energy_eV": {"r²SCAN": 20.73, "HSE06": 20.73, "PBEsol": 20.36}, "shifts": [{"from": "the substrate's own line", "eV": {"r²SCAN": -0.07, "HSE06": -0.04, "PBEsol": -0.05}, "initial-state_part_in_r²SCAN_eV": -0.18, "final-state_part_in_r²SCAN_eV": 0.11}], "in_r²SCAN": {"bader_charge_without_and_with_the_hole_e": [2.58, 2.72], "correction_for_the_hole's_images_already_included_eV": 3.27}}], "agreement_of_the_functionals": {"shifts_whose_sign_they_agree_on": 5, "shifts_whose_sign_they_disagree_on": 0, "other_shifts_within_0.1_eV_of_zero_in_one_or_more": 2, "their_mean_span": "0.09 eV, or 6% of the shifts' mean size"}, "clean_face's_top_atoms'_binding_energies_in_r²SCAN_eV": ["N bonded to 2 H and 2 Hf, 0.0 Å deep: 402.16", "Hf bonded to 5 O and N, 1.3 Å deep: 20.60", "O bonded to H and 2 Hf, 0.9 Å deep: 535.74", "Hf bonded to 6 O and N, 1.6 Å deep: 20.81", "O bonded to 2 Hf, 0.4 Å deep: 534.07", "O bonded to 3 Hf, 1.8 Å deep: 534.58", "O bonded to 4 Hf, 2.9 Å deep: 535.05"], "structure": {"about": "In Å, with z along the outward normal. The atoms with lines are numbered, and the rest of the species and the slab's nearest atoms follow.", "cell_ang": [[10.179, 0.0, 0.0], [0.0, 10.368, 0.0], [0.0, 0.0, 27.0]], "atoms": ["W1 0.00 0.00 0.00", "O2 1.68 0.53 -2.69", "C3 1.72 0.41 -1.39", "O4 -1.66 -2.12 -1.66", "O5 -2.29 -0.49 2.13", "O6 1.77 -2.55 0.72", "C7 -1.46 -0.32 1.36", "C8 0.89 1.16 1.44", "Hf9 0.40 -0.53 -4.23", "N10 2.94 0.60 -0.91", "Hf11 -2.61 -3.02 -3.87", "Hf12 2.50 2.17 -3.98", "O 1.35 1.78 2.29", "C 1.12 -1.63 0.51", "C -0.95 1.63 -0.75", "O -1.48 2.55 -1.19", "C -1.01 -1.30 -1.14", "H 3.11 0.55 0.08", "H 3.72 0.75 -1.55", "O 1.11 3.14 -3.03", "O -4.13 -2.04 -3.05", "O 1.06 -2.01 -3.05", "O -1.39 -1.44 -4.47", "O 3.71 3.73 -4.45", "O 1.91 0.68 -5.26", "O -3.15 -4.47 -5.24", "O 4.32 1.21 -3.39", "O -0.71 1.18 -3.60", "O -0.73 -4.01 -3.54", "O 1.46 3.21 -5.57", "N -3.38 -4.63 -2.60", "O -0.35 0.17 -6.20", "O 1.44 -1.98 -5.57", "O -3.65 -1.96 -5.55", "H -0.11 1.86 -3.21", "H -2.72 -0.14 -2.33", "H -0.13 -3.31 -3.18", "H 4.98 1.94 -3.18", "H -5.22 -3.27 -3.19", "H -3.90 -4.33 -1.78", "H -2.71 -5.31 -2.27"]}, "run_times": ["the ground state of a slab in VASP, in PBEsol and then r²SCAN and then HSE06, with its answer to a field (141 atoms): 2,995 s on 16 vCPUs (Intel Xeon).", "a core hole of a slab in VASP, in PBEsol and then r²SCAN and then HSE06, 12 runs (141 atoms): 1,668 to 2,418 s each on 16 vCPUs (AMD EPYC, Intel Xeon)."]}